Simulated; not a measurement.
{"material": "amorphous Si₈₉Al₁₁ oxynitride with 65% N", "nominal_atomic_percent": {"Al": 4.46, "N": 38.66, "O": 20.82, "Si": 36.06}, "how_its_cells_were_made": "The learned potential PET-MAD-S 1.6 cooled 6 melts of about 100 atoms (starting temperature 3600 to 4100 K) at 80 to 89 K/ps, with its pressure corrected to DFT's, to 45% of their starting temperature, and then to 300 K in a few ps. VASP, in r²SCAN+rVV10 without spin, then relaxed each glass's atoms and volume at 0 K. Springs kept the hot anions from pairing. So fast a quench leaves more disorder than a real glass has, and the composition may really crystallise or unmix.", "cell": "Number 1 of 6. One cell's values scatter about the glass's.", "atoms_in_the_cell": {"Al": 5, "N": 39, "O": 21, "Si": 36}, "structure": {"method": "A learned potential's quench, last relaxed in r²SCAN+rVV10 by our DFT code.", "cubic_cell_side_angstrom": 10.381, "positions_angstrom": {"Al": [[6.12, 1.31, 2.19], [1.45, 3.18, 2.45], [1.99, 2.64, 5.19], [9.39, 4.38, 7.46], [7.81, 5.61, 9.89]], "N": [[7.3, 9.05, 8.14], [9.96, 3.26, 2.89], [6.17, 2.82, 1.09], [0.84, 6.82, 4.3], [1.9, 4.36, 4.46], [5.32, 10.04, 9.82], [1.73, 5.41, 6.87], [3.58, 1.73, 9.22], [2.45, 4.23, 9.37], [2.6, 2.69, 6.91], [5.69, 5.59, 1.57], [9.02, 7.1, 0.19], [6.43, 4.79, 8.74], [5.53, 7.37, 3.89], [1.73, 10.28, 2.56], [8.13, 3.17, 7.29], [4.3, 0.71, 1.96], [8.57, 4.23, 0.58], [6.59, 6.53, 6.52], [0.23, 9.32, 5.59], [6.33, 1.86, 8.24], [8.25, 1.43, 1.76], [1.64, 2.17, 0.82], [9.52, 5.23, 5.84], [5.58, 3.7, 6.14], [10.18, 8.39, 8.12], [4.76, 4.07, 3.54], [9.65, 8.6, 2.89], [4.85, 8.41, 1.47], [8.5, 1.58, 9.74], [0.05, 10.08, 0.68], [6.94, 2.34, 3.82], [7.27, 7.5, 2.27], [6.44, 10.12, 3.23], [8.8, 0.83, 4.42], [7.18, 5.16, 4.18], [1.16, 5.03, 1.55], [6.09, 7.22, 9.67], [9.07, 0.51, 7.18]], "O": [[4.2, 0.42, 7.3], [1.68, 0.06, 7.64], [6.25, 0.37, 5.79], [4.23, 6.44, 7.91], [1.15, 6.56, 9.51], [3.7, 0.17, 4.71], [0.32, 3.46, 8.03], [2.69, 9.91, 0.15], [9.09, 5.82, 8.51], [8.57, 7.54, 5.06], [3.46, 6.38, 0.25], [0.61, 1.69, 5.41], [2.32, 7.99, 6.9], [9.34, 5.97, 2.54], [4.8, 8.57, 6.13], [1.4, 7.71, 1.73], [3.67, 3.66, 1.15], [2.55, 2.14, 3.55], [7.73, 9.5, 0.42], [3.89, 6.18, 5.47], [3.11, 6.16, 2.99]], "Si": [[3.48, 5.07, 4.13], [6.46, 3.49, 7.54], [1.81, 3.95, 7.81], [5.08, 0.98, 8.81], [5.13, 3.99, 1.76], [8.03, 6.03, 5.45], [10.01, 7.03, 9.23], [6.14, 3.74, 4.61], [4.76, 10.15, 5.87], [10.01, 8.09, 4.49], [2.98, 6.52, 6.91], [7.81, 2.69, 0.56], [7.1, 0.68, 4.46], [8.09, 1.69, 8.08], [0.61, 9.12, 2.04], [1.52, 6.43, 2.72], [1.08, 9.01, 7.09], [8.73, 2.13, 3.26], [9.91, 0.57, 5.65], [2.78, 1.26, 7.75], [8.85, 7.4, 1.84], [9.72, 4.58, 1.78], [8.83, 0.34, 0.53], [2.91, 2.87, 10.3], [1.57, 0.51, 0.87], [4.96, 6.87, 0.64], [3.13, 0.62, 3.19], [5.86, 6.25, 8.14], [6.65, 8.91, 9.64], [8.81, 9.33, 7.76], [5.37, 7.19, 5.51], [0.76, 5.44, 5.35], [4.22, 9.85, 0.77], [6.48, 6.19, 3.01], [2.08, 5.56, 10.38], [6.04, 8.58, 2.75]]}}, "density": {"method": "The volume that VASP's r²SCAN+rVV10 gave after the learned potential's quench.", "known_error": "It was 4% from the measured density (root mean square) in 45 oxide glasses and dense films.", "g_per_cm3": 3.01}, "thermal_conductivity": {"method": "Calculated by the harmonic theory of Allen and Feldman, in r²SCAN+rVV10 without spin, by our plane-wave PAW DFT code. That relaxed the cell's atoms again at its volume, to 0.003 eV/Å, and found its force constants by perturbation theory, at 500 eV and Γ. They were interpolated to 4×4×4 wavevectors, with the long-ranged forces of the Born charges. A mode's diffusivity sums its couplings to the others by the heat flux, and we gave that sum's delta function a Gaussian's standard deviation of 1.7 meV, which is four spacings of the lower half of the modes. The modes have Bose–Einstein statistics, and the structure is frozen at every temperature. Anharmonicity, the long free paths of sound waves, any electrons' heat and a film's interfaces are left out.", "known_error": "It usually reads low, and it failed its check on films. For about 55 bulk oxide glasses at room temperature, it gave a median 0.8 of the measured value, and 0.65 to 1.1 for eight in ten. About a quarter of those were measured as diffusivities, which we multiplied by our own heat capacities. For 19 oxide and nitride films the median was 0.8 too, but that range was 0.5 to 1.6, and it predicted the changes between one laboratory's films no better than assuming none. In–Zn and In–Ga–Zn oxides read 0.45 to 0.75, and no oxide of Hf or Zr could be checked. Other temperatures are nearly unchecked, and the cold values can be much lower still, as Si₃N₄'s was at 100 K.", "cautions": ["Some of these results are doubtful; see the notes after them."], "at_300_k_w_per_m_k": 1.36, "along_x_y_and_z_at_300_k_w_per_m_k": [1.36, 1.49, 1.24], "by_temperature_w_per_m_k": {"100 K": 0.519, "150 K": 0.826, "200 K": 1.06, "250 K": 1.23, "300 K": 1.36, "400 K": 1.54, "500 K": 1.65, "600 K": 1.72}, "notes_on_the_results": {"cautions": ["In this cell, halving or doubling the Gaussian changes the value at 100 K by 17%."]}}, "dielectric_response": {"method": "Perturbation theory in r²SCAN+rVV10 by our DFT code, on a shifted 2×2×2 mesh, with the ions' part from the harmonic modes at Γ. One soft mode can dominate that part in a cell.", "known_error": "These weren't themselves checked against measurements. In 356 oxide cells both constants were a median 2% above those of a method in VASP, whose static constant erred by about 25% against measured oxides. That one was 1.6 to 1.8 times too high for five of nine films with much La or Zr, and only 0.4 to 0.6 of the four highest measured constants, those of Nb₂O₅, SrTa₂O₆, LaLuO₃ and a bismuth borate.", "electronic_dielectric_constant": 3.59, "static_dielectric_constant": 7.71, "mean_born_charges_e": {"Al": 2.84, "N": -2.32, "O": -2.0, "Si": 3.29}}, "run_times": ["r²SCAN+rVV10 relaxation, perturbation theory with a field and Allen–Feldman sums in our DFT code (101 atoms): 301 s on 16 vCPUs (AMD EPYC)."]}